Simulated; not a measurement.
{"formula": "KNbS2", "space_group": "P6_3/mmc", "property": "point defect", "of": {"defect": "Se on S's site"}, "method": {"name": "r²SCAN supercell at one k-point, searched from several starting structures in PBEsol, corrected for its size, and set against HSE06's band edges", "program": "VASP 6.6.1, with our DFT code for the band edges and the permittivity, and pydefect 0.10.1 for the correction"}, "notes": ["Charges from +2 to −2 were calculated, in a supercell of 72 atoms whose images lie 10.4 Å apart. There, at one mean-value k-point, away from Γ, VASP relaxed 15 defect structures with PBEsol, and then, with r²SCAN, the best at each charge that the defect held. A relaxation stops, often at its first step in the second functional, once it is predicted to gain under 4 meV more in the first or 8 meV in the second, and that gain is counted. One that runs out of steps may have up to 50 meV left. The size correction (after Kumagai and Oba) uses a static permittivity of 7.4 to 13.8 by axis.", "An electron that might trap itself beside it wasn't sought. Only the nearest neighbours are listed, so longer bonds may be left out."], "caution": "Some of these results are doubtful; see the notes after them.", "values": {"host_band_gap_eV": 1.29, "stable_charges": [0], "transition_levels": [], "formation_energy_with_fermi_level_at_valence_band_top_eV": {"0": 0.62}, "formation_energy_with_fermi_level_in_mid_gap_eV": 0.62, "growth_for_these_energies": {"favours_the_defect": "most", "chemical_potentials_from_elements_at_0_K_eV": {"Se": -2.29, "S": -2.27}, "in_equilibrium_with": ["solid KNb₆S₈ from the Materials Project", "solid K₂Se from the Materials Project", "solid K₂Nb₃S₆ from the Materials Project"]}}, "structure": {"cell": {"a": 3.463, "c": 15.542}, "sites": [["K", "2a", 0, 0, 0], ["Nb", "2b", 0, 0, 0.25], ["S", "4f", "1/3", "2/3", 0.1512]], "relaxed_in": "r²SCAN", "starting_structure": "a calculated one from the Materials Project"}, "ground_state": {"method": "r²SCAN", "program": "our DFT code", "energy_above_hull_meV_per_atom": 0, "magnetic_order": "none"}, "notes_on_the_results": {"notes": ["Aligned by the mean electrostatic potential, HSE06's valence-band top lies 0.22 eV below r²SCAN's, and its conduction-band bottom 0.08 eV above r²SCAN's, whose gap is 0.99 eV with the supercell's settings. Unless it is said below, a deep level stays put while those edges move, so its depth changes by that edge's shift.", "The defect is neutral at every Fermi level, with no level in the gap.", "At a charge of 0, it has 3 Nb at 2.62 Å, 3 K at 3.09 Å and 1 S at 3.15 Å, where S had 3 Nb at 2.52 Å, 1 S at 3.07 Å and 3 K at 3.09 Å.", "Another form of this crystal is 5 meV per atom lower, so this one may be unstable to a distortion that this supercell can't hold.", "The remaining notes are on the crystal's structure and ground state.", "At its size, the gap in r²SCAN is typically 20 to 40% too narrow, by our tests, and can be under half the real one."], "on_the_method": {"known_error": "This sort of defect wasn't checked systematically, but donors' levels deeper than 0.1 eV were 0.4 eV from measured ones on average, and anion vacancies' 0.6 eV; formation energies were 0.5 eV off for Schottky and Frenkel pairs, nearly all in halides, and a like calculation of neutral oxygen vacancies was 0.8 eV off."}}, "run_times": {"this_property": ["Our DFT code, r²SCAN single point (8 atoms, 98 k-points): 5 s on 4 vCPUs (Intel Xeon).", "Our DFT code, HSE06 single point with band energies (8 atoms, 128 k-points, bands at 5 k-points): 59 s on 16 vCPUs (Intel Xeon).", "Our DFT code, r²SCAN single point with band energies (8 atoms, 162 k-points, bands at 4 k-points): 7 s on 4 vCPUs (Intel Xeon).", "Our DFT code, r²SCAN DFPT Γ-point phonons, permittivity and Born charges with their ground state (8 atoms, 162 k-points, further k-points of its own for the field's response): 16 s on 16 vCPUs (AMD EPYC).", "pydefect, finite-size charge corrections, 12 runs: 2 to 3 s each on 4 vCPUs, summing to 30 s.", "Its runs, timed or not, include those on the perfect crystal, and any on an element, but not those behind its hull of competing phases."]}}